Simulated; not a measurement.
{"formula": "Sc2NiIr", "space_group": "Fm-3m", "property": "plasma frequency and Fermi velocity", "method": {"name": "r²SCAN", "program": "The DFT code and BoltzTraP2 26.3.1", "known_error": "In our tests on 28 metals, its plasma frequencies missed the measured ones by 13% in the median and were mostly too high, most of all in the magnets Fe and FeSn, at 1.7 and 2.6 times the measured."}, "notes": ["BoltzTraP2 interpolated the bands from 120 irreducible k-points. The sums over the Fermi surface are at 300 K, without spin–orbit coupling. The plasma frequency is Drude's, unscreened. All electrons are taken to have one mean free path λ, which isn't calculated. Correlations that make electrons heavier are left out."], "values": {"plasma_frequency_eV": 5.72, "rms_fermi_velocity_1e5_m_per_s": 6.14, "resistivity_times_mean_free_path_1e-16_ohm_m2": 9.54}, "structure": {"cell": {"a": 6.371}, "sites": [["Sc", "8c", 0.25, 0.25, 0.25], ["Ni", "4a", 0, 0, 0], ["Ir", "4b", 0.5, 0.5, 0.5]], "relaxed_in": "r²SCAN", "starting_structure": "a calculated one from the Materials Project"}, "ground_state": {"method": "r²SCAN", "program": "dft", "energy_above_hull_meV_per_atom": 0, "magnetic_order": "none"}, "notes_on_the_results": {"notes": ["On their own k-mesh, these sums have 0.54 states per eV and atom at the Fermi level."]}, "run_times": {"this_property": ["r²SCAN single point with band energies, 3 runs (4 atoms, 9×9×9 k-mesh): from 7 s (bands at 47 k-points) to 11 s (bands at 320 k-points) on 4 vCPUs (AMD EPYC), summing to 25 s.", "BoltzTraP2, band interpolation and Boltzmann transport, 2 runs (4 atoms, 3 bands): 7 s (47 irreducible k-points) and 7 s (120 irreducible k-points) on 4 vCPUs (AMD EPYC).", "Together these used 2.6 vCPU-minutes."]}}